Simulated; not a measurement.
{"formula": "LaInO3", "space_group": "Pnma", "property": "core-level binding energy in X-ray photoemission", "of": {"line": "O 1s"}, "method": {"name": "HSE06 without the valence electrons' spin–orbit coupling, with a core electron taken out of one atom in a supercell of 80 atoms, and the valence electrons relaxed (ΔSCF)", "program": "dft", "known_error": "In our tests without moments, this calculation in HSE06 missed 25 measured lines of B to Ti by 0.45 eV on average, mostly on the low side."}, "notes": ["The hole leaves the supercell charged. The DFT code adds 0.45 eV for its periodic images, with the electrons' permittivity of 4.4 to 4.5 that it gives in r²SCAN.", "Counted from the valence band's top, an energy tells as much of that top as of the atom's charge, and a spectrum that is counted from the Fermi level would lie higher.", "The sites of O are numbered as the structure lists them, and a value without a site is the mean over its atoms.", "The energies are the calculation's own, with no measured line to set their scale. In the supercell, the DFT code's search for a lower state of the electrons was off. Satellites, vibrations and surfaces are left out.", "The remaining notes are on the crystal's structure and ground state.", "The gap in r²SCAN is typically 20 to 30% too narrow, by our tests."], "caution": "The crystal's structure or ground state is in some doubt; see the notes after the results.", "structure": {"cell": {"a": 5.95, "b": 8.251, "c": 5.735}, "sites": [["La", "4c", 0.0533, 0.25, 0.4845], ["In", "4a", 0, 0, 0], ["O", "4c", 0.4552, 0.25, 0.6129], ["O", "8d", 0.1983, 0.5597, 0.696]], "relaxed_in": "r²SCAN", "starting_structure": "a measured one from the Crystallography Open Database"}, "values": {"binding_energy_from_the_valence_band_top_eV": 526.27, "binding_energy_from_the_valence_band_top_by_site_eV": {"O1": 526.28, "O2": 526.27}, "counted_from": "the valence band's top"}, "ground_state": {"method": "r²SCAN", "program": "dft", "energy_above_hull_meV_per_atom": 0, "magnetic_order": "none"}, "notes_on_the_results": {"notes": ["The same calculation in plain r²SCAN gives a mean of 527.59 eV. Part of that difference is the core's own, and alike in all of the element's crystals.", "The remaining notes are on the crystal's structure and ground state.", "Only estimates put some other structures of this formula higher, so one may still be lower. They rest partly on a stored DFT result in the DFT code's r²SCAN, and partly on structures that a learned potential relaxed, and DFT didn't."]}, "run_times": {"this_property": ["HSE06 single point (20 atoms, 16 k-points): 13 s on 16 vCPUs (AMD EPYC).", "r²SCAN DFPT permittivity and Born charges with their ground state (20 atoms, 36 k-points, further k-points of its own for the field's response): 65 s on 4 vCPUs (Intel Xeon).", "pydefect, image-charge correction: 2 s on 4 vCPUs (AMD EPYC).", "HSE06 ΔSCF core-level binding energy from a ground state and a spin-polarised core-hole run, 2 runs (80 atoms, 4 k-points): 48 to 49 min each on 32 vCPUs (AMD EPYC).", "r²SCAN single point (20 atoms, 16 k-points): 7 s on 4 vCPUs (AMD EPYC).", "r²SCAN ΔSCF core-level binding energy from a ground state and a spin-polarised core-hole run, 2 runs (80 atoms, 4 k-points): 77 to 85 s each on 16 vCPUs (AMD EPYC).", "Together these used 53 vCPU-hours."]}}